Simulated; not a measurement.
{"formula": "La3Zn9Al2", "space_group": "Immm", "property": "orbital make-up of the electronic states", "method": {"name": "r²SCAN, with Löwdin's projections of the states", "program": "our DFT code", "known_error": "In our tests on 61 crystals, our DFT code and VASP agreed within 0.05 eV on a centre and 1 point on a share nine times in ten, but another choice of orbitals often changes a share by 10 to 60% of itself, and typically moves a centre by 0.1 eV, or by 0.3 for an early metal's d and 0.7 for a metal's p."}, "notes": ["Our DFT code projects the states on free atoms' orbitals, made orthogonal by Löwdin's method, and our own script averages over energy, so counts and shares are approximate.", "A shell's centre is the mean energy of the middle 80% of its filled states, over all its element's atoms, and its marks are the means around their 10% and 90% points. Its count includes its share of the bonds, so a formally empty shell has one too.", "In our tests against measurement (in arXiv:1505.05245 and arXiv:2007.11150), r²SCAN put the d states of Zn and Cd 1.6 to 3.2 eV too high.", "Energies are from the Fermi level, and states are counted down to −12 eV, or −17 for La 5d, Zn 3d and Al 3p. A shell may have gaps between its marks, so its centre is a mean and needn't be a level. Weight in a distant band can pull a mark far out, and the centre too.", "Densities of states are of both spins, and are converged to about 5%, except beside narrow peaks and in dips. Those at the Fermi level are averaged over about 0.1 eV, so beside a steep edge they take in its tail.", "The rest of the states lies in shells that aren't named, such as most elements' outer s, or in no orbital, as between the atoms. Most metals' empty p shells aren't projected on, so their neighbours' counts and shares take in part of that weight.", "The d shell of La is wide enough to take in part of the neighbours' states, so its weight in the filled states and at the Fermi level can be too high.", "The f shell of La is empty in the free atom, so its count is mixed in from other states, and its weight in the filled states and at the Fermi level depends much on the projection."], "structure": {"cell": {"a": 4.524, "b": 8.783, "c": 13.745}, "sites": [["La", "2a", 0, 0, 0], ["La", "4i", 0, 0, 0.287], ["Zn", "2d", 0.5, 0, 0.5], ["Zn", "8l", 0, 0.2861, 0.1397], ["Zn", "8l", 0, 0.3575, 0.3487], ["Al", "4h", 0, 0.1767, 0.5]], "relaxed_in": "r²SCAN", "starting_structure": "a calculated one from the Alexandria database"}, "values": {"filled_shells": {"La 5d": {"electrons_per_atom": 3.0, "centre_eV": -2.13, "lower_mark_eV": -6.1, "upper_mark_eV": -0.3}, "La 4f": {"electrons_per_atom": 0.2, "centre_eV": -1.45, "lower_mark_eV": -5.1, "upper_mark_eV": -0.2}, "Zn 3d": {"electrons_per_atom": 9.9, "centre_eV": -7.45, "lower_mark_eV": -7.9, "upper_mark_eV": -7.0}, "Al 3p": {"electrons_per_atom": 2.9, "centre_eV": -3.08, "lower_mark_eV": -7.0, "upper_mark_eV": -0.6}}, "states_at_the_fermi_level_per_eV_per_atom": 0.51, "mean_states_per_eV_per_atom_in_ranges_from_the_fermi_level": {"−1.5 to 0 eV": 0.5, "−0.3 to 0 eV": 0.51, "0 to 0.3 eV": 0.42, "0 to 1.5 eV": 0.43}, "shares_at_the_fermi_level_percent": {"La 5d": 48, "Al 3p": 11, "La 4f": 5, "Zn 3d": 2, "the rest": 35}, "states_at_the_fermi_level_per_eV_per_atom_of_its_element": {"La 5d": 1.14, "La 4f": 0.13, "Zn 3d": 0.012, "Al 3p": 0.38}}, "ground_state": {"method": "r²SCAN", "program": "our DFT code", "energy_above_hull_meV_per_atom": 56, "magnetic_order": "none"}, "notes_on_the_results": {"notes": ["Within 1.5 eV of the Fermi level the density of states, per eV and atom and averaged over about 0.1 eV, is highest (0.60) at the upper end of that range. Within 1.5 eV of the Fermi level it is lowest (0.31) at +0.50 eV."]}, "run_times": {"this_property": ["Our DFT code, r²SCAN single point with density of states (14 atoms, 9×9×9 k-mesh, 16×16×16 k-mesh for the density of states): 2.6 min on 16 vCPUs (Intel Xeon)."]}}